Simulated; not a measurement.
{"formula": "CuGeO3", "space_group": "Pmma", "property": "orbital make-up of the electronic states", "method": {"name": "r²SCAN+rVV10, with Löwdin's projections of the states", "program": "our DFT code", "known_error": "In our tests on 61 crystals, our DFT code and VASP agreed within 0.05 eV on a centre and 1 point on a share nine times in ten, but another choice of orbitals often changes a share by 10 to 60% of itself, and typically moves a centre by 0.1 eV, or by 0.3 for an early metal's d and 0.7 for a metal's p."}, "notes": ["Our DFT code projects the states on free atoms' orbitals, made orthogonal by Löwdin's method, and our own script averages over energy, so counts and shares are approximate.", "A shell's centre is the mean energy of the middle 80% of its filled states, over all its element's atoms, and its marks are the means around their 10% and 90% points. Its count includes its share of the bonds, so a formally empty shell has one too.", "What a shell has below the lowest energy that is counted, as in the 2s bands of N, O and F, is left out, so its count can be short.", "Energies are from the valence-band top, and states are counted down to −12 eV, or −17 for Ge 4s. A shell may have gaps between its marks, so its centre is a mean and needn't be a level. Weight in a distant band can pull a mark far out, and the centre too.", "The shares of the highest filled and the lowest empty state are means over any states that are degenerate with them. Those within 0.3 eV can differ, since a flatter band nearby can outweigh that state.", "The rest of the states lies in shells that aren't named, such as most elements' outer s, or in no orbital, as between the atoms. Most metals' empty p shells aren't projected on, so their neighbours' counts and shares take in part of that weight.", "The remaining notes are on the crystal's structure and ground state.", "Without a U, the gap in r²SCAN+rVV10 of a compound with moments on an open d shell can be several times too narrow.", "r²SCAN+rVV10 can choose the wrong magnetic order, or give one to a crystal that really has none."], "structure": {"cell": {"a": 8.23, "b": 2.947, "c": 4.819}, "sites": [["Cu", "2a", 0, 0, 0], ["Ge", "2f", 0.25, 0.5, 0.4337], ["O", "2e", 0.25, 0, 0.6403], ["O", "4j", 0.0776, 0.5, 0.2222]], "relaxed_in": "r²SCAN+rVV10", "starting_structure": "a measured one from the Crystallography Open Database"}, "values": {"filled_shells": {"Cu 3d": {"electrons_per_atom": 9.2, "centre_eV": -1.89, "lower_mark_eV": -4.6, "upper_mark_eV": -0.5}, "Ge 4s": {"electrons_per_atom": 0.5, "centre_eV": -8.53, "lower_mark_eV": -9.5, "upper_mark_eV": -5.7}, "Ge 4p": {"electrons_per_atom": 1.0, "centre_eV": -5.49, "lower_mark_eV": -7.0, "upper_mark_eV": -2.7}, "O 2p": {"electrons_per_atom": 5.1, "centre_eV": -3.87, "lower_mark_eV": -7.0, "upper_mark_eV": -1.1}}, "shares_within_0.3_eV_of_the_valence_band_top_percent": {"O 2p": 51, "Cu 3d": 43, "Ge 4p": 1, "the rest": 4}, "shares_within_0.3_eV_of_the_conduction_band_bottom_percent": {"Cu 3d": 64, "O 2p": 26, "Ge 4p": 3, "Ge 4s": 1, "the rest": 6}, "shares_of_the_highest_filled_state_percent": {"O 2p": 57, "Cu 3d": 40, "Ge 4p": 1, "the rest": 2}, "shares_of_the_lowest_empty_state_percent": {"Cu 3d": 66, "O 2p": 22, "Ge 4p": 3, "Ge 4s": 1, "the rest": 7}}, "ground_state": {"method": "r²SCAN+rVV10", "program": "our DFT code", "energy_above_hull_meV_per_atom": 61, "magnetic_order": "antiferromagnetic"}, "notes_on_the_results": {"notes": ["The remaining notes are on the crystal's structure and ground state.", "An estimate puts this formula's other structure higher. It rests on a stored DFT result in VASP's r²SCAN+rVV10, shifted by a fit to the scale of our DFT code's r²SCAN+rVV10. Only the shift depends on a structure that a learned potential relaxed."]}, "run_times": {"this_property": ["Our DFT code, r²SCAN+rVV10 single point with density of states (20 atoms, 75 k-points, 840-point k-mesh for the density of states, spin-polarised): 63 s on 16 vCPUs (Intel Xeon)."]}}